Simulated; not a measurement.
{"formula": "Cu(SCN)2", "space_group": "P-1", "property": "band gap and magnetic moments under pressure", "method": {"name": "r²SCAN+rVV10, from cells of slightly less and more volume with the shape and atoms relaxed, at 0 K", "program": "dft", "known_error": "In our tests of r²SCAN on nine mostly stiff crystals without moments, the gap's dE/d ln V was on average 1.0 eV from the measured one and its dE/dP 7 meV per GPa, though a soft crystal's error per GPa can be many times that, and those tests say nothing of a magnet's slopes."}, "notes": ["Its molecules, chains or layers are only weakly bound to one another, so the modulus, and any slope per GPa, is rough.", "The remaining notes are on the crystal's structure and ground state.", "Without a U, the gap in r²SCAN+rVV10 of a compound with moments on an open d shell can be several times too narrow.", "r²SCAN+rVV10 can choose the wrong magnetic order, or give one to a crystal that really has none."], "values": {"gap_slope_with_pressure_meV_per_GPa": -86.9, "gap_slope_with_log_volume_eV": 1.41, "least_direct_gap_slope_with_log_volume_eV": 1.17, "log_moment_slope_with_log_volume": 0.16, "hydrostatic_bulk_modulus_GPa": 16.2}, "structure": {"cell": {"a": 3.829, "b": 5.47, "c": 6.006, "alpha": 79.43, "beta": 85.27, "gamma": 71.05}, "sites": [["Cu", "1a", 0, 0, 0], ["C", "2i", 0.2268, 0.513, 0.7868], ["N", "2i", 0.1621, 0.7196, 0.8379], ["S", "2i", 0.3232, 0.2249, 0.7145]], "relaxed_in": "r²SCAN+rVV10", "starting_structure": "a measured one from the Crystallography Open Database"}, "ground_state": {"method": "r²SCAN+rVV10", "program": "dft", "energy_above_hull_meV_per_atom": 341, "band_gap_eV": 0.9, "magnetic_order": "antiferromagnetic"}, "notes_on_the_results": {"notes": ["With 2% less and more volume (steps of 0.02 in ln V), and the shape and atoms relaxed, in the same magnetic order, the pressure changes by +0.35 and −0.30 GPa, which is a bulk modulus of 16.2 GPa. Each 1% of volume changes a by 0.45%, b by 0.03% and c by 0.51%, and the angles too.", "The r²SCAN+rVV10 gap changes by −30 meV when squeezed and by +26 meV when stretched, so dE/d ln V is 1.41 eV and dE/dP is −86.9 meV per GPa.", "The least direct gap changes by −23 meV when squeezed and by +24 meV when stretched, so its dE/d ln V is 1.17 eV and its dE/dP is −72.2 meV per GPa.", "The integral of the spin density's size, which is 0.13 μB per atom, changes by −0.34% when squeezed and by +0.30% when stretched, so d ln m/d ln V is 0.16."]}, "run_times": {"this_property": ["r²SCAN+rVV10 relaxation in a fixed cell, 11 runs (14 atoms, 175 k-points, spin-polarised): from 17 s (2 steps) to 52 s (5 steps) on 16 vCPUs (AMD EPYC), summing to 5.1 min.", "r²SCAN+rVV10 single point with band energies, 3 runs (14 atoms, 175 k-points, bands at 83 k-points, spin-polarised): 13 to 17 s each on 16 vCPUs (AMD EPYC), summing to 45 s.", "Together these used 93 vCPU-minutes."]}}